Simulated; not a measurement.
{"formula": "YCu2", "space_group": "P6/mmm", "property": "optical response and colour of a metal", "method": {"name": "r²SCAN", "program": "dft", "known_error": "In our tests on 21 metals, its reflectance near 633 nm missed the measured one by 4 percentage points in the median, but by 19 to 28 in copper, TiN and AuAl₂, and in an earlier test by 38 in VN."}, "notes": ["The spectrum is that of independent particles, without local fields or spin–orbit coupling. The free electrons' damping isn't calculated, but taken as 0.1 eV. The transitions between bands are smeared by 0.1 eV, and their lifetimes, which would smooth peaks and dips, are left out.", "A reflectance is a flat surface's at normal incidence, and the colour is that of its mirror reflection in daylight. They and ε are means over polarisations. The film is free-standing and has that mean ε, and the sunlight is AM1.5G. The sphere is far smaller than the wavelength, and a value for a range is a mean over photon energy. The dip is the lowest clear local minimum from 390 to 750 nm, and its place is only rough.", "r²SCAN puts the filled d bands of Cu too high, so any transitions from them begin too low, in a true metal by some tenths of an eV.", "The lowest plasmon is taken as the first energy at which ε₁ rises through zero with an ε₂ under 2, or under 5 if that zero is sharp. The strongest peak of energy loss can lie far higher."], "values": {"unscreened_plasma_energy_of_free_electrons_eV": 5.57, "least_unscreened_plasma_energy_over_polarisations_eV": 4.57, "polarisation_of_plasmon_and_onset": "across c", "lowest_plasmon_eV": 5.48, "interband_onset_eV": null, "reflectance_percent": {"450 nm": 41, "550 nm": 73, "633 nm": 79, "650 nm": 79}, "permittivity_at_633_nm": {"ε1": -14, "ε2": 8.1}, "dip_in_reflectance": {"wavelength_nm": 480, "reflectance_percent": 40}, "interband_ε2": {"0.5 eV": 82, "0.75 eV": 61, "1 eV": 41, "1.25 eV": 28, "1.5 eV": 19, "2 eV": 7.2, "3 eV": 9.9, "5 eV": 4.7}, "plasmonic_quality_−ε1/ε2_at_633_nm": 1.7, "colour_CIELAB": {"L*": 87, "a*": 2, "b*": 27, "C*": 27}, "sunlight_absorbed_by_an_opaque_piece_percent": 28, "daylight_through_a_10_nm_film_percent": 50, "width_of_hyperbolic_range_eV": 0.0, "absorption_of_a_small_sphere_in_water_um2_per_um3": {"400 to 700 nm": 28, "700 to 1350 nm": 3.1}, "mean_interband_ε2_from_800_to_2500_nm": 44}, "structure": {"cell": {"a": 4.193, "c": 3.585}, "sites": [["Y", "1a", 0, 0, 0], ["Cu", "2d", "1/3", "2/3", 0.5]], "relaxed_in": "r²SCAN", "starting_structure": "a calculated one from the Open Quantum Materials Database"}, "ground_state": {"method": "r²SCAN", "program": "dft", "energy_above_hull_meV_per_atom": 9, "magnetic_order": "none"}, "notes_on_the_results": {"notes": ["The free electrons' plasma energy is 5.57 eV (6.0 across c and 4.6 along c). The plasmon is given for light polarised across c, where the crystal conducts best. With the transitions between bands, the lowest plasmon lies at 5.48 eV, where that polarisation's ε₁ rises through zero and ε₂, with the free electrons' part, is 3.1. With such a loss a zero counts only if its width is under a fifth of its energy, and this one's width is 1.00 eV. By axis, the lowest plasmons are: 5.48 eV across c and none under 8 eV (a zero at 2.73 eV is too damped) along c.", "Up to 8 eV, the mean ε₂ of the transitions between bands has local peaks of 82 at 0.5 eV, 9.9 at 3.0 eV and 5.0 at 6.4 eV. For light polarised across c, the ε₂ of the transitions between bands is already over 1 at 0.3 eV, the lowest energy that is looked at, so no onset is given. A clear window, in which it stays under 1 just above the plasmon, is looked for only where the plasmon lies under 5 eV.", "At 633 nm, by axis, ε is −15 + 6.2i across c and −12 + 12i along c. Depending on the polarisation, it reflects 83% across c and 70% along c, a contrast of 13 points.", "Between 0.5 and 5 eV, a small sphere of it in water absorbs with its most prominent peak at 2.40 eV, where its cross-section for each volume is 59 μm² per μm³ and ε is −4.2 + 3.8i for the polarisation that absorbs most. By 5 eV that cross-section has risen further, to 103. The sphere's plasmon needs ε₁ near −3.5 and a small ε₂.", "From 5.49 eV to 5.86 eV, ε₁ is negative for one polarisation and positive for another, and that is the widest of several such stretches. But to count as hyperbolic it has to be larger in size than ε₂ in both, and no such range is 0.05 eV wide. Within that stretch it comes nearest at 5.68 eV, where ε is 0.67 + 4.1i across c and −1.4 + 3.7i along c.", "The remaining notes are on the crystal's structure and ground state.", "The crystal lies 9 meV per atom above another structure of this formula, a measured one (COD 2310298) in space group Imma."]}, "run_times": {"this_property": ["r²SCAN single point with independent-particle optics (3 atoms, 1,452 k-points, 48 bands, k·p interpolation between the k-points): 31 s on 4 vCPUs (AMD EPYC)."]}}